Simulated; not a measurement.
{"formula": "FeInGaO4", "space_group": "Imma", "property": "magnetic ground state among collinear orders", "method": {"name": "r²SCAN+U (U = 2.5 eV on Fe)", "program": "dft", "known_error": "On oxides and halides with a U in our tests, it told rightly whether a magnet has a net moment or is an antiferromagnet in 158 of 184, missed measured ordered moments by 0.3 μB on average, and gave an order to 10 of 11 that really have none. Its competing phases and elements may have used any of our builds. Put on one zero, their energies agreed within 0.13 meV per atom in nine of ten, but about one magnetic run in fifty ended in another state."}, "notes": ["The moments are spins alone, and a site's is that within a sphere whose radius is about 0.4 of its atom's shortest bond.", "In our tests on oxides, the gap in r²SCAN with a U missed measured ones by 0.5 eV on average, and was about as often too wide as too narrow."], "caution": "Some of these results are doubtful; see the notes after them.", "structure": {"cell": {"a": 5.993, "b": 6.245, "c": 8.646}, "sites": [["Fe", "4c", 0.25, 0.25, 0.25], ["In", "4a", 0, 0, 0], ["Ga", "4e", 0, 0.25, 0.6308], ["O", "8h", 0, 0.0017, 0.2508], ["O", "8i", 0.2499, 0.25, 0.4988]], "relaxed_in": "r²SCAN+U (U = 2.5 eV on Fe)", "starting_structure": "a calculated one from the Alexandria database"}, "values": {"magnetic_order": "antiferromagnetic", "kind_of_order_is_decided_in_this_method": true, "net_moment_μB_per_formula_unit": 0.0, "site_moments_μB": {"Fe": [3.5, -3.5]}, "list_of_orders": [{"order": "the ground state's order (spins opposed in all of the Fe–Fe pairs at 3.00 Å, none at 5.33 Å and none at 6.24 Å)", "energy_meV_per_magnetic_atom": -8.8}, {"order": "spins opposed in all of the Fe–Fe pairs at 3.00 Å, half at 5.33 Å and all at 6.24 Å", "energy_meV_per_magnetic_atom": -7.8}, {"order": "spins opposed in half of the Fe–Fe pairs at 3.00 Å, half at 5.33 Å and all at 6.24 Å", "energy_meV_per_magnetic_atom": -6.7}, {"order": "spins opposed in half of the Fe–Fe pairs at 3.00 Å, half at 5.33 Å and none at 6.24 Å", "energy_meV_per_magnetic_atom": -5.2}, {"order": "parallel spins", "energy_meV_per_magnetic_atom": 0}]}, "ground_state": {"method": "r²SCAN+U", "program": "dft", "energy_above_hull_meV_per_atom": 25}, "notes_on_the_results": {"notes": ["By their coarse meshes of k-points, the list's energies can be several meV off.", "The lowest calculated mixture of competing phases rests on the fitted energy of Fe, with which that metal's compounds are usually off by 0.1 eV for each of its atoms, and seldom by over 0.3. Alloys and other metal-rich compounds of Fe are left out in r²SCAN+U, and one of them might lower the mixture.", "Spins are opposed in all of the Fe–Fe pairs at 3.00 Å. The spins form alternating (100) layers, 3.0 Å apart.", "This is the lowest state found from nine collinear starts. The list's distances and energies, per Fe, are from rougher runs with fewer k-points, on the structure relaxed from parallel spins. With the two compared states relaxed and with the full k-points, this state lies 8.9 meV per Fe below parallel spins. The list leaves out further states, from −4.4 up.", "The electrons with a U may settle in several states, and this is the lowest that a search found in this cell."]}}